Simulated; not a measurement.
{"formula": "La4Ni3O10", "space_group": "Cmce", "property": "relaxed structure and ground state", "method": {"name": "r²SCAN", "program": "dft", "in_general": "The crystal is relaxed with density functional theory in a plane-wave PAW code, using r²SCAN, a meta-GGA functional, with spin. DFT starts from a learned potential's guess (PET-MAD or PET-OMat) where that lies near the starting structure, and from the starting structure too where the guess goes far. A few collinear magnetic orders are tried wherever a moment survives, and the relaxation keeps the starting symmetry unless such an order lowers it. All this is at 0 K, for perfectly ordered crystals, without zero-point energy, spin–orbit coupling, a Hubbard U or long-range dispersion forces.", "caveats": ["The ground state's runs didn't search the filling of the open d or f shell, so a state of lower energy, perhaps with a gap, may have been missed."]}, "structure": {"cell": {"a": 5.407, "b": 27.871, "c": 5.498}, "sites": [["La", "8f", 0, 0.0677, 0.4984], ["La", "8f", 0, 0.1987, 0.4898], ["Ni", "4a", 0, 0, 0], ["Ni", "8f", 0, 0.1386, 0.998], ["O", "8e", 0.25, 0.0099, 0.25], ["O", "8e", 0.25, 0.1322, 0.25], ["O", "8e", 0.25, 0.3536, 0.25], ["O", "8f", 0, 0.0675, 0.9372], ["O", "8f", 0, 0.2162, 0.0409]], "relaxed_in": "r²SCAN", "starting_structure": "a measured one from the Crystallography Open Database", "before_relaxation": {"space_group": "Cmce", "cell": {"a": 5.413, "b": 27.96, "c": 5.462}, "sites": [["La", "8f", 0, 0.0674, 0.4985], ["La", "8f", 0, 0.1997, 0.4908], ["Ni", "4a", 0, 0, 0], ["Ni", "8f", 0, 0.138, 0.9963], ["O", "8e", 0.25, 0.0057, 0.25], ["O", "8e", 0.25, 0.1338, 0.25], ["O", "8e", 0.25, 0.3549, 0.25], ["O", "8f", 0, 0.0689, 0.9553], ["O", "8f", 0, 0.2147, 0.0301]]}}, "values": {"volume_Å3_per_atom": 12.18, "density_g_per_cm3": 7.15, "formation_energy_eV_per_atom": -2.693, "cohesive_energy_eV_per_atom": 6.11, "band_gap_eV": 0.0, "magnetic_order": "ferromagnetic", "net_spin_moment_μB_per_formula_unit": 4.0, "largest_atomic_spin_moment_μB": 1.3}, "measured": ["Measured at an unlisted temperature: a = 5.413 Å, b = 27.960 Å and c = 5.462 Å (Ling et al., Journal of Solid State Chemistry 152, 517, 2000; COD 1521522). The relaxed volume is 0.2% larger. In the measured cell, the relaxed fractional coordinates put every atom within 0.12 Å of its measured place."], "notes_on_the_results": {"notes": ["Relaxed La₄Ni₃O₁₀: space group Cmce, 34 atoms in the primitive cell, 12.18 Å³ per atom, 7.15 g/cm³", "Neighbours: La1 has 11 O at 2.41 to 2.92 Å [1 more O at 3.09 Å]. La2 has 9 O at 2.39 to 3.07 Å. Ni1 has 6 O (2 at 1.91 and 4 at 1.95 Å) [NiO₆ octahedron]. Ni2 has 6 O at 1.93 to 2.17 Å [NiO₆ octahedron, uneven bonds]. O1 and O3 have 2 Ni at 1.93 to 1.95 Å (164 to 167° apart) and 4 La (2 at 2.45 to 2.51 and 2 at 2.90 to 2.92 Å). O2 has 2 Ni at 1.94 Å (169° apart) and 4 La (2 at 2.63 and 2 at 2.64 Å). O4 has 2 Ni at 1.91 and 2.01 Å (160° apart) and 3 La (1 at 2.41 and 2 at 2.73 Å). O5 has 1 Ni at 2.17 Å and 5 La at 2.39 to 3.07 Å. The shortest La–Ni distance is 3.18 Å, La–La 3.65 Å and Ni–Ni 3.84 Å.", "DFT ends in this structure both from the starting structure and from a learned potential's guess.", "Formation energy: −2.693 eV per atom, from double hcp La (space group P6_3/mmc), ferromagnetic fcc Ni (space group Fm-3m) and O₂ molecules.", "Magnetism: undecided, since the lowest states are too close to rank with confidence. One has opposed spins and no net moment, and the results here are for another, which is ferromagnetic, with a net moment of 4.00 μB per formula unit (μ₀M = 0.225 T). The pairs that O bridges at over 140° are Ni–O–Ni at 3.84 Å (167°) and 3.86 Å (160 to 169°). The moments within atomic spheres, whose radii are about 0.4 of each atom's shortest bond and so grow with it, are Ni1 0.99, Ni2 1.30, O5 0.06 μB.", "No state is clearly lower than this one, of those found from 23 collinear starts. On the structure relaxed from parallel spins, rougher runs with fewer k-points give the states these energies in meV per Ni, by the share of pairs that are opposed: none of Ni2–Ni2 at 3.84 Å, none of Ni1–Ni1 at 3.86 Å, none of Ni1–Ni2 at 3.86 Å and all of Ni2–Ni2 at 6.77 Å, −0.1; parallel, 0; none of Ni2–Ni2 at 3.84 Å, none of Ni1–Ni1 at 3.86 Å, half of Ni1–Ni2 at 3.86 Å and all of Ni2–Ni2 at 6.77 Å, +8.1. With the full k-points, and relaxed only where that promised a gain, the best other state lies 0.1 meV per Ni lower. That is within these runs' error, and here parallel spins are shown. The list leaves out further states, from +8.2 up.", "Band gap (r²SCAN): none, so it is a metal. The density of states at the Fermi level, averaged over about 0.1 eV, is 0.11 per eV per atom. Its spin polarisation is 100%, in favour of the majority spin. It is a half-metal: the minority spin has a gap of 1.23 eV, with the Fermi level 0.73 eV above the gap's lower edge."]}, "run_times": {"this_calculation": ["The learned potential PET-OMat, first guess at the structure, which DFT may not use (34 atoms): 14 s on 4 vCPUs (AMD EPYC).", "r²SCAN single point, 2 runs (34 atoms): 18 s (60 k-points, light settings) and 36 s (20 k-points, spin-polarised) on 4 vCPUs (Intel Xeon).", "r²SCAN single point, 22 runs (spin-polarised): from 21 s (34 atoms, 60 k-points, light settings) to 3.7 min (68 atoms, 120 k-points) on 16 vCPUs, summing to 24 min.", "r²SCAN relaxation, 4 runs (34 atoms, spin-polarised): from 45 s (40 k-points, 5 steps) to 3.1 min (240 k-points, 6 steps) on 16 vCPUs, summing to 7.3 min.", "r²SCAN single point, 6 runs (spin-polarised, light settings): from 41 s to 10 min (both of those: 34 atoms, 60 k-points) on 16 vCPUs, summing to 23 min.", "r²SCAN relaxation (34 atoms, 100 k-points, spin-polarised, 15 steps): 26 min on 16 vCPUs (AMD EPYC).", "r²SCAN single point with band energies, 2 runs (34 atoms, 240 k-points, spin-polarised): 54 s (bands at 8 k-points) and 88 s (bands at 123 k-points) on 16 vCPUs (AMD EPYC).", "Together these used 22 vCPU-hours."]}}